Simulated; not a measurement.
{"formula": "Rb2MnCl5", "space_group": "I4mm", "property": "refractive index and optical absorption", "method": {"name": "r²SCAN+U+rVV10 by independent particles, moved to HSE06's gap, without excitons, local fields, phonons or spin–orbit coupling", "program": "dft", "known_error": "We have no test on magnets, and in our tests on 54 other crystals with direct gaps over 1.2 eV, it missed the refractive index measured below the gap by 3% on average."}, "notes": ["In a magnet one shift for all transitions is crude, and those within an ion's own shell, which colour many such crystals, are missing.", "The onsets share the error of HSE06's gap. In our tests on 44 magnetic insulators of 3d metals, HSE06 missed the measured gap, mostly an edge of absorption, by 0.7 eV on average, and was usually too wide.", "Coordinates of k are in the reciprocal axes of the conventional cell.", "The remaining notes are on the crystal's structure and ground state.", "In our tests on five chlorides and bromides, the gap in r²SCAN with a U was up to 1.5 eV too narrow.", "r²SCAN+U+rVV10 can choose the wrong magnetic order, or give one to a crystal that really has none."], "structure": {"cell": {"a": 7.118, "c": 9.364}, "sites": [["Rb", "4b", 0, 0.5, 0], ["Mn", "2a", 0, 0, 0.2184], ["Cl", "2a", 0, 0, 0.9679], ["Cl", "8c", 0.226, 0.226, 0.2554]], "relaxed_in": "r²SCAN+U+rVV10 (U = 1.7 eV on Mn)", "starting_structure": "a calculated one from the Alexandria database"}, "values": {"refractive_index_at_long_wavelengths": 1.8, "electronic_permittivity": 3.25, "refractive_index_at_589_nm": 2.15, "refractive_index_at_589_nm_by_polarisation": {"across c": 2.26, "along c": 1.89}, "birefringence_at_long_wavelengths": 0.182, "birefringence_at_589_nm": 0.377, "abbe_number": null, "onset_of_direct_absorption_at_1_per_μm_eV": 2.21, "onset_above_band_gap_eV": 0.33, "onset_of_direct_absorption_at_10_per_μm_eV": 2.25, "direct_absorption_at_589_nm_per_μm": 0, "efficiency_of_an_ideal_solar_cell_0.5_μm_thick_by_direct_absorption_percent": 14.8}, "ground_state": {"method": "r²SCAN+U+rVV10", "program": "dft", "energy_above_hull_meV_per_atom": 34, "magnetic_order": "ferromagnetic"}, "notes_on_the_results": {"notes": ["Every transition is moved up by 1.09 eV, which makes the least direct gap 2.21 eV, as in HSE06. The band gap in HSE06 is 1.88 eV, and without phonons nothing is absorbed between the two.", "The transition across r²SCAN+U+rVV10's least direct gap, at a point near k = (0.13, 0.13, 0), is weak: its Kane energy 2|p|²/m is 0.04 eV, as a mean over polarisations (0.05 across c and 0.01 along c). No transition at that point up to 3.0 eV higher has a mean Kane energy of 1 eV. But absorption is strong just above that gap, so the transition across the least direct gap doesn't describe the edge.", "Up to 9 eV, the mean ε₂, smoothed by 0.1 eV, has 7 peaks, of which the lowest in energy and the most prominent are 2.3 at 2.3 eV, 1.7 at 2.8 eV, 1.8 at 5.1 eV and 2.0 at 6.4 eV.", "The mean index doesn't rise from 656 nm to 486, where it is 1.98 and 1.79, so it has no Abbe number.", "Sunlight (AM1.5G) offers 17.4 mA/cm² above the band gap of 1.88 eV, of which a film 500 nm thick on a mirror, with no reflection at its front, absorbs 10.3 by direct transitions. With only the radiative loss of a perfect absorber with that gap, a film's efficiency would be 14.8%. With so indirect a gap a real film also absorbs with a phonon's help, as silicon does, and could be far more efficient."]}, "run_times": {"this_property": ["HSE06 single point with band energies (8 atoms, 3×3×3 k-mesh, bands at 5 k-points, spin-polarised): 57 s on 16 vCPUs (Intel Xeon).", "r²SCAN+U+rVV10 single point with independent-particle optics (8 atoms, 256 k-points, 84 bands, k·p interpolation between the k-points, spin-polarised): 1.9 min on 4 vCPUs (Intel Xeon).", "r²SCAN+U+rVV10 single point with independent-particle optics (8 atoms, 256 k-points, 1 k-point for the optics, 19 empty bands, spin-polarised): 1.9 min on 4 vCPUs (Intel Xeon).", "Together these used 30 vCPU-minutes."]}}